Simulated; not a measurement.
{"material": "amorphous Hf₀.₆Dy₀.₄O₁.₈ on 4H-SiC", "family": "amorphous insulators on GaN and silicon carbide", "design": {"channel": "4H-SiC", "host": "Hf", "guest": "Dy", "share": 0.4, "nitrogen": 0}, "what": "one periodic stack of amorphous Hf₀.₆Dy₀.₄O₁.₈ and 4H-SiC(0001), with two interfaces", "formula": "Dy14Hf21C120H24O75Si120", "method": "Quenched from the melt with the learned potential PET-MAD, and partly relaxed in r²SCAN (our DFT code) with the channel's inner planes held. The barriers use this stack's line-up, HSE06 edges for the channel, and dielectric-dependent PBE0 edges for the vibrating glass. The channel is two mirrored halves, whose backs are capped with hydrogen and face each other across a gap.", "check_against_measurements": {"summary": "Barriers for holes were compared with 18 photoemission values from three groups, mostly of simple oxides on GaN. A change of insulator within one group's values was 0.63 eV off, against 1.03 eV for predicting no change, but among the metal oxides alone it was hardly better than predicting no change. Barriers for electrons failed the same check (1.6 eV off, no better than no change), and oxynitrides, the interface's own dipole and the other properties are unchecked.", "properties": {"barrier for holes": {"bar": "missed, with an error in a change of 0.63 eV, where 0.5 was allowed and predicting no change gives 1.03", "least_change_taken_as_resolved": "0.65 eV"}}, "failed": {"barrier for electrons": "an error in a change of 1.63 eV, against a bar of 0.50 and 1.60 for predicting no change"}}, "known_limit": "Against 12 measured cases on GaN and SiC, ten of this method's conduction edges were within about 0.8 eV, as often high as low. MgO's was about 3 eV too low, and that of an oxide of Al and Ti 1.5 eV too high. So a change in the barrier for electrons between insulators was no better than predicting none. Where our DFT code holds a lanthanide's 4f shell in the core, it uses pslibrary's PAW files with an added f projector. That projector was set by agreement with VASP, so a repeat in VASP isn't wholly independent.", "caveats": ["The learned potential treated Dy as Y. DFT has Dy with its 4f shell in the core, so the edges leave out any 4f levels.", "By our own rule, a cell is partly crystallised if its cations' strongest Bragg peak is over half a perfect crystal's. Glassy ones have 0.15 to 0.4 of it, and some lie between.", "The hybrid's gaps of these glasses can miss those of real films by about 2 eV either way. Silica's is 9.9 eV against a measured 8.9 (Afanas'ev and Stesmans, 2000), and MgO's barriers on GaN are 2.3 eV for holes and 0.1 for electrons, against a measured 1.2 and 2.8 (Supardan and colleagues, 2019)."], "against_photoemission": "This very pair wasn't compared. In the check's HfO₂ on 4H-SiC, the insulator's conduction edge over the channel's valence edge is 0.23 eV above one group's measured value, and the barrier for holes is 0.57 eV above one group's measured value. This design may miss by another amount.", "quench_ps": 13.8, "partly_crystallised": false, "strongest_bragg_peak_of_the_cations": 0.254, "barriers_ev": {"electrons": 0.363, "holes": 2.599}, "r2scan_gap_at_one_k_point_ev": 2.806, "largest_force_left_ev_angstrom": 0.026, "structure_from_learned_potential": {"lattice_angstrom": [[9.228, 5.328, 0.0], [-9.228, 5.328, 0.0], [0.0, 0.0, 44.562]], "sites_fractional": [["Si", 0.0002, 0.5005, 0.6125], ["Si", 0.1618, 0.8361, 0.614], ["Si", 0.9979, 0.005, 0.6152], ["Si", 0.1659, 0.3363, 0.6145], ["Si", 0.3261, 0.669, 0.6153], ["Si", 0.3341, 0.1714, 0.6157], ["Si", 0.4971, 0.5038, 0.6156], ["Si", 0.6656, 0.8364, 0.6177], ["Si", 0.4974, 0.9991, 0.6164], ["Si", 0.6662, 0.3326, 0.6163], ["Si", 0.8311, 0.6602, 0.6161], ["Si", 0.8303, 0.1668, 0.6136], ["C", 0.1636, 0.6704, 0.5996], ["C", 0.333, 0.0032, 0.6018], ["C", 0.1672, 0.169, 0.6013], ["C", 0.3308, 0.5034, 0.601], ["C", 0.4987, 0.834, 0.6023], ["C", 0.5011, 0.3368, 0.6018], ["C", 0.6669, 0.6693, 0.6029], ["C", 0.8302, 0.9997, 0.6008], ["C", 0.6623, 0.1658, 0.6013], ["C", 0.8301, 0.497, 0.6006], ["C", 0.9941, 0.8341, 0.6016], ["C", 0.9993, 0.3327, 0.5999], ["Si", 0.1664, 0.6675, 0.558], ["Si", 0.3337, 0.0008, 0.5589], ["Si", 0.1669, 0.1669, 0.5586], ["Si", 0.3328, 0.5007, 0.5586], ["Si", 0.5002, 0.8337, 0.5592], ["Si", 0.5004, 0.3339, 0.559], ["Si", 0.667, 0.6676, 0.5594], ["Si", 0.8324, 0.9992, 0.5586], ["Si", 0.6654, 0.1664, 0.5587], ["Si", 0.8321, 0.4993, 0.5584], ["Si", 0.9984, 0.8332, 0.5588], ["Si", 0.0001, 0.333, 0.558], ["C", 0.1667, 0.5, 0.5445], ["C", 0.3333, 0.8333, 0.5445], ["C", 0.1667, 1.0, 0.5445], ["C", 0.3333, 0.3333, 0.5445], ["C", 0.5, 0.6667, 0.5445], ["C", 0.5, 0.1667, 0.5445], ["C", 0.6667, 0.5, 0.5445], ["C", 0.8333, 0.8333, 0.5445], ["C", 0.6667, 1.0, 0.5445], ["C", 0.8333, 0.3333, 0.5445], ["C", 0.0, 0.6667, 0.5445], ["C", 0.0, 0.1667, 0.5445], ["Si", 0.1667, 0.5, 0.502], ["Si", 0.3333, 0.8333, 0.502], ["Si", 0.1667, 1.0, 0.502], ["Si", 0.3333, 0.3333, 0.502], ["Si", 0.5, 0.6667, 0.502], ["Si", 0.5, 0.1667, 0.502], ["Si", 0.6667, 0.5, 0.502], ["Si", 0.8333, 0.8333, 0.502], ["Si", 0.6667, 1.0, 0.502], ["Si", 0.8333, 0.3333, 0.502], ["Si", 0.0, 0.6667, 0.502], ["Si", 0.0, 0.1667, 0.502], ["C", 0.1667, 0.6667, 0.4878], ["C", 0.3333, 0.0, 0.4878], ["C", 0.1667, 0.1667, 0.4878], ["C", 0.3333, 0.5, 0.4878], ["C", 0.5, 0.8333, 0.4878], ["C", 0.5, 0.3333, 0.4878], ["C", 0.6667, 0.6667, 0.4878], ["C", 0.8333, 0.0, 0.4878], ["C", 0.6667, 0.1667, 0.4878], ["C", 0.8333, 0.5, 0.4878], ["C", 0.0, 0.8333, 0.4878], ["C", 0.0, 0.3333, 0.4878], ["Si", 0.1667, 0.6667, 0.4455], ["Si", 0.3333, 0.0, 0.4455], ["Si", 0.1667, 0.1667, 0.4455], ["Si", 0.3333, 0.5, 0.4455], ["Si", 0.5, 0.8333, 0.4455], ["Si", 0.5, 0.3333, 0.4455], ["Si", 0.6667, 0.6667, 0.4455], ["Si", 0.8333, 0.0, 0.4455], ["Si", 0.6667, 0.1667, 0.4455], ["Si", 0.8333, 0.5, 0.4455], ["Si", 0.0, 0.8333, 0.4455], ["Si", 0.0, 0.3333, 0.4455], ["C", 1.0, 0.5, 0.4315], ["C", 0.1667, 0.8333, 0.4315], ["C", 0.0, 0.0, 0.4315], ["C", 0.1667, 0.3333, 0.4315], ["C", 0.3333, 0.6667, 0.4315], ["C", 0.3333, 0.1667, 0.4315], ["C", 0.5, 0.5, 0.4315], ["C", 0.6667, 0.8333, 0.4315], ["C", 0.5, 1.0, 0.4315], ["C", 0.6667, 0.3333, 0.4315], ["C", 0.8333, 0.6667, 0.4315], ["C", 0.8333, 0.1667, 0.4315], ["Si", 1.0, 0.5, 0.389], ["Si", 0.1667, 0.8333, 0.389], ["Si", 0.0, 0.0, 0.389], ["Si", 0.1667, 0.3333, 0.389], ["Si", 0.3333, 0.6667, 0.389], ["Si", 0.3333, 0.1667, 0.389], ["Si", 0.5, 0.5, 0.389], ["Si", 0.6667, 0.8333, 0.389], ["Si", 0.5, 1.0, 0.389], ["Si", 0.6667, 0.3333, 0.389], ["Si", 0.8333, 0.6667, 0.389], ["Si", 0.8333, 0.1667, 0.389], ["C", 0.1667, 0.6667, 0.3748], ["C", 0.3333, 0.0, 0.3748], ["C", 0.1667, 0.1667, 0.3748], ["C", 0.3333, 0.5, 0.3748], ["C", 0.5, 0.8333, 0.3748], ["C", 0.5, 0.3333, 0.3748], ["C", 0.6667, 0.6667, 0.3748], ["C", 0.8333, 0.0, 0.3748], ["C", 0.6667, 0.1667, 0.3748], ["C", 0.8333, 0.5, 0.3748], ["C", 0.0, 0.8333, 0.3748], ["C", 0.0, 0.3333, 0.3748], ["H", 0.1667, 0.6667, 0.3508], ["H", 0.3333, 0.0, 0.3508], ["H", 0.1667, 0.1667, 0.3508], ["H", 0.3333, 0.5, 0.3508], ["H", 0.5, 0.8333, 0.3508], ["H", 0.5, 0.3333, 0.3508], ["H", 0.6667, 0.6667, 0.3508], ["H", 0.8333, 0.0, 0.3508], ["H", 0.6667, 0.1667, 0.3508], ["H", 0.8333, 0.5, 0.3508], ["H", 0.0, 0.8333, 0.3508], ["H", 0.0, 0.3333, 0.3508], ["Si", 0.0031, 0.5077, 0.9997], ["Si", 0.1719, 0.8388, 0.9992], ["Si", 0.0016, 0.0024, 0.9994], ["Si", 0.1645, 0.3383, 0.9987], ["Si", 0.336, 0.674, 0.9975], ["Si", 0.3384, 0.1753, 0.9979], ["Si", 0.5009, 0.5064, 0.0006], ["Si", 0.6682, 0.833, 0.9992], ["Si", 0.5057, 0.0109, 0.9987], ["Si", 0.6743, 0.3457, 0.002], ["Si", 0.8392, 0.6746, 0.0017], ["Si", 0.8365, 0.1718, 0.999], ["C", 0.1709, 0.6732, 0.0135], ["C", 0.3372, 0.0075, 0.0127], ["C", 0.1693, 0.1715, 0.0123], ["C", 0.333, 0.5051, 0.013], ["C", 0.5035, 0.8404, 0.0125], ["C", 0.5016, 0.3388, 0.0141], ["C", 0.6687, 0.6695, 0.0147], ["C", 0.8349, 0.0031, 0.0131], ["C", 0.6709, 0.1738, 0.0136], ["C", 0.839, 0.5088, 0.0153], ["C", 0.0063, 0.8399, 0.0143], ["C", 0.0004, 0.3377, 0.0138], ["Si", 0.1676, 0.6678, 0.056], ["Si", 0.3339, 0.0013, 0.0559], ["Si", 0.1673, 0.1675, 0.0557], ["Si", 0.3328, 0.5011, 0.0559], ["Si", 0.5004, 0.8346, 0.0556], ["Si", 0.4996, 0.3339, 0.0565], ["Si", 0.6667, 0.667, 0.0568], ["Si", 0.8336, 0.0006, 0.056], ["Si", 0.6674, 0.1673, 0.0563], ["Si", 0.8345, 0.5015, 0.0571], ["Si", 0.0015, 0.8345, 0.0566], ["Si", 0.0, 0.3339, 0.0561], ["C", 0.1667, 0.5, 0.0705], ["C", 0.3333, 0.8333, 0.0705], ["C", 0.1667, 1.0, 0.0705], ["C", 0.3333, 0.3333, 0.0705], ["C", 0.5, 0.6667, 0.0705], ["C", 0.5, 0.1667, 0.0705], ["C", 0.6667, 0.5, 0.0705], ["C", 0.8333, 0.8333, 0.0705], ["C", 0.6667, 1.0, 0.0705], ["C", 0.8333, 0.3333, 0.0705], ["C", 0.0, 0.6667, 0.0705], ["C", 0.0, 0.1667, 0.0705], ["Si", 0.1667, 0.5, 0.113], ["Si", 0.3333, 0.8333, 0.113], ["Si", 0.1667, 1.0, 0.113], ["Si", 0.3333, 0.3333, 0.113], ["Si", 0.5, 0.6667, 0.113], ["Si", 0.5, 0.1667, 0.113], ["Si", 0.6667, 0.5, 0.113], ["Si", 0.8333, 0.8333, 0.113], ["Si", 0.6667, 1.0, 0.113], ["Si", 0.8333, 0.3333, 0.113], ["Si", 0.0, 0.6667, 0.113], ["Si", 0.0, 0.1667, 0.113], ["C", 0.1667, 0.6667, 0.1272], ["C", 0.3333, 0.0, 0.1272], ["C", 0.1667, 0.1667, 0.1272], ["C", 0.3333, 0.5, 0.1272], ["C", 0.5, 0.8333, 0.1272], ["C", 0.5, 0.3333, 0.1272], ["C", 0.6667, 0.6667, 0.1272], ["C", 0.8333, 0.0, 0.1272], ["C", 0.6667, 0.1667, 0.1272], ["C", 0.8333, 0.5, 0.1272], ["C", 0.0, 0.8333, 0.1272], ["C", 0.0, 0.3333, 0.1272], ["Si", 0.1667, 0.6667, 0.1695], ["Si", 0.3333, 0.0, 0.1695], ["Si", 0.1667, 0.1667, 0.1695], ["Si", 0.3333, 0.5, 0.1695], ["Si", 0.5, 0.8333, 0.1695], ["Si", 0.5, 0.3333, 0.1695], ["Si", 0.6667, 0.6667, 0.1695], ["Si", 0.8333, 0.0, 0.1695], ["Si", 0.6667, 0.1667, 0.1695], ["Si", 0.8333, 0.5, 0.1695], ["Si", 0.0, 0.8333, 0.1695], ["Si", 0.0, 0.3333, 0.1695], ["C", 1.0, 0.5, 0.1835], ["C", 0.1667, 0.8333, 0.1835], ["C", 0.0, 0.0, 0.1835], ["C", 0.1667, 0.3333, 0.1835], ["C", 0.3333, 0.6667, 0.1835], ["C", 0.3333, 0.1667, 0.1835], ["C", 0.5, 0.5, 0.1835], ["C", 0.6667, 0.8333, 0.1835], ["C", 0.5, 1.0, 0.1835], ["C", 0.6667, 0.3333, 0.1835], ["C", 0.8333, 0.6667, 0.1835], ["C", 0.8333, 0.1667, 0.1835], ["Si", 1.0, 0.5, 0.226], ["Si", 0.1667, 0.8333, 0.226], ["Si", 0.0, 0.0, 0.226], ["Si", 0.1667, 0.3333, 0.226], ["Si", 0.3333, 0.6667, 0.226], ["Si", 0.3333, 0.1667, 0.226], ["Si", 0.5, 0.5, 0.226], ["Si", 0.6667, 0.8333, 0.226], ["Si", 0.5, 1.0, 0.226], ["Si", 0.6667, 0.3333, 0.226], ["Si", 0.8333, 0.6667, 0.226], ["Si", 0.8333, 0.1667, 0.226], ["C", 0.1667, 0.6667, 0.2402], ["C", 0.3333, 0.0, 0.2402], ["C", 0.1667, 0.1667, 0.2402], ["C", 0.3333, 0.5, 0.2402], ["C", 0.5, 0.8333, 0.2402], ["C", 0.5, 0.3333, 0.2402], ["C", 0.6667, 0.6667, 0.2402], ["C", 0.8333, 0.0, 0.2402], ["C", 0.6667, 0.1667, 0.2402], ["C", 0.8333, 0.5, 0.2402], ["C", 0.0, 0.8333, 0.2402], ["C", 0.0, 0.3333, 0.2402], ["H", 0.1667, 0.6667, 0.2642], ["H", 0.3333, 0.0, 0.2642], ["H", 0.1667, 0.1667, 0.2642], ["H", 0.3333, 0.5, 0.2642], ["H", 0.5, 0.8333, 0.2642], ["H", 0.5, 0.3333, 0.2642], ["H", 0.6667, 0.6667, 0.2642], ["H", 0.8333, 0.0, 0.2642], ["H", 0.6667, 0.1667, 0.2642], ["H", 0.8333, 0.5, 0.2642], ["H", 0.0, 0.8333, 0.2642], ["H", 0.0, 0.3333, 0.2642], ["Dy", 0.0029, 0.3082, 0.8066], ["O", 0.8343, 0.639, 0.6532], ["O", 0.6123, 0.9458, 0.903], ["O", 0.1546, 0.8424, 0.6505], ["O", 0.7928, 0.5348, 0.8351], ["Dy", 0.3739, 0.675, 0.7462], ["Hf", 0.674, 0.1309, 0.8757], ["O", 1.0, 0.5112, 0.9637], ["O", 0.8375, 0.1691, 0.9617], ["O", 0.5849, 0.411, 0.798], ["O", 0.8495, 0.6899, 0.9648], ["O", 0.8615, 0.7966, 0.8423], ["Hf", 0.5694, 0.7799, 0.8723], ["O", 0.3853, 0.7403, 0.7975], ["O", 0.7693, 0.6519, 0.7653], ["O", 0.9326, 0.181, 0.7644], ["Hf", 0.5984, 0.5244, 0.7347], ["O", 0.6186, 0.9514, 0.8454], ["O", 0.1576, 0.3752, 0.8986], ["O", 0.3857, 0.4887, 0.7201], ["O", 0.619, 0.9045, 0.7449], ["O", 0.006, 0.8507, 0.725], ["O", 0.6716, 0.3249, 0.6542], ["O", 0.3397, 0.6891, 0.9612], ["O", 0.3715, 0.704, 0.8891], ["Hf", 0.9813, 0.1918, 0.6797], ["O", 0.7642, 0.4569, 0.7236], ["O", 0.8756, 0.1614, 0.8937], ["O", 0.546, 0.4017, 0.9162], ["O", 0.6265, 0.1178, 0.7055], ["O", 0.9948, 0.0189, 0.6522], ["Dy", 0.9562, 0.365, 0.9289], ["Hf", 0.7101, 0.6434, 0.8103], ["Hf", 0.8669, 0.4604, 0.6817], ["O", 0.8395, 0.0068, 0.7031], ["Dy", 0.3951, 0.1905, 0.7995], ["O", 0.1541, 0.2191, 0.7043], ["Hf", 0.0549, 0.1672, 0.8792], ["O", 0.6919, 0.7045, 0.7122], ["O", 0.1876, 0.4519, 0.8358], ["Dy", 0.6048, 0.9443, 0.7956], ["O", 0.4931, 0.9984, 0.6542], ["Dy", 0.1797, 0.2651, 0.7527], ["O", 0.8863, 0.4193, 0.7832], ["O", 0.3568, 0.1941, 0.96], ["Dy", 0.7997, 0.986, 0.932], ["O", 0.5382, 0.6347, 0.8357], ["O", 0.6712, 0.8154, 0.9629], ["Dy", 0.778, 0.2387, 0.7444], ["Dy", 0.8861, 0.8251, 0.6813], ["Dy", 0.368, 0.8504, 0.9296], ["O", 0.6347, 0.1632, 0.7853], ["Hf", 0.7214, 0.3415, 0.8146], ["O", 0.6846, 0.3649, 0.9656], ["Hf", 0.2352, 0.7683, 0.6812], ["O", 0.2645, 0.1991, 0.8877], ["O", 0.0201, 0.768, 0.7955], ["O", 0.4654, 0.0713, 0.9011], ["O", 0.657, 0.7226, 0.9042], ["Dy", 0.3201, 0.3542, 0.9316], ["O", 0.195, 0.7465, 0.7547], ["Hf", 0.4843, 0.1569, 0.6829], ["O", 0.0129, 0.5295, 0.8919], ["Hf", 0.2132, 0.9678, 0.7445], ["O", 0.3475, 0.1877, 0.6532], ["Hf", 0.316, 0.0606, 0.8722], ["O", 0.0699, 0.0234, 0.7711], ["O", 0.5025, 0.5131, 0.9634], ["O", 0.0004, 0.4943, 0.6486], ["O", 0.3369, 0.9766, 0.7833], ["O", 0.6698, 0.8468, 0.655], ["Hf", 0.3441, 0.3676, 0.6823], ["O", 0.5079, 0.0332, 0.9612], ["O", 0.2749, 0.3045, 0.8008], ["O", 0.3091, 0.9786, 0.7036], ["O", 0.831, 0.1659, 0.6499], ["O", 0.7283, 0.2805, 0.9091], ["O", 0.78, 0.8749, 0.7965], ["O", 0.1796, 0.8813, 0.8989], ["Hf", 0.184, 0.5553, 0.8721], ["O", 0.8189, 0.2604, 0.8405], ["Hf", 0.3589, 0.5169, 0.8058], ["O", 0.165, 0.3306, 0.652], ["Hf", 0.0293, 0.855, 0.9332], ["O", 0.3033, 0.675, 0.6511], ["O", 0.9949, 0.9879, 0.9622], ["Hf", 0.6811, 0.6011, 0.934], ["O", 0.0446, 0.6335, 0.7009], ["O", 0.9873, 0.9901, 0.9047], ["O", 0.1564, 0.3364, 0.9618], ["O", 0.177, 0.8463, 0.9614], ["Dy", 0.9617, 0.6828, 0.8664], ["Hf", 0.5557, 0.2305, 0.9349], ["O", 0.1998, 0.9948, 0.8333], ["Hf", 0.2159, 0.7879, 0.8021], ["O", 0.8783, 0.6831, 0.911], ["Dy", 0.834, 0.8974, 0.7486], ["O", 0.4122, 0.7833, 0.7031], ["O", 0.4986, 0.3357, 0.7024], ["O", 0.4796, 0.5013, 0.6517], ["O", 0.5165, 0.1749, 0.8453], ["O", 0.0116, 0.1268, 0.8355], ["O", 0.9248, 0.3252, 0.7023], ["Dy", 0.9535, 0.6262, 0.7507], ["O", 0.1645, 0.7013, 0.8444], ["Hf", 0.0001, 0.951, 0.814], ["Hf", 0.6173, 0.9289, 0.6938], ["O", 0.5092, 0.5902, 0.7718], ["O", 0.2019, 0.4732, 0.773], ["O", 0.3348, 0.1808, 0.7508]]}, "structure_after_r2scan": {"lattice_angstrom": [[9.228, 5.328, 0.0], [-9.228, 5.328, 0.0], [0.0, 0.0, 44.562]], "sites_fractional": [["Si", 0.9989, 0.4971, 0.6128], ["Si", 0.1598, 0.8302, 0.6148], ["Si", 0.9964, 0.9984, 0.6148], ["Si", 0.1649, 0.3311, 0.6149], ["Si", 0.3255, 0.6637, 0.6149], ["Si", 0.3334, 0.1656, 0.6159], ["Si", 0.4963, 0.4991, 0.6156], ["Si", 0.6631, 0.8318, 0.6175], ["Si", 0.4958, 0.9941, 0.6158], ["Si", 0.6658, 0.3281, 0.6167], ["Si", 0.8279, 0.6562, 0.6155], ["Si", 0.8314, 0.165, 0.6144], ["C", 0.1627, 0.6665, 0.5998], ["C", 0.3304, 0.9977, 0.602], ["C", 0.1662, 0.1643, 0.6016], ["C", 0.3298, 0.4984, 0.6012], ["C", 0.4968, 0.8295, 0.6019], ["C", 0.5002, 0.3322, 0.6022], ["C", 0.6644, 0.6654, 0.6025], ["C", 0.8296, 0.9971, 0.6013], ["C", 0.6625, 0.1619, 0.6016], ["C", 0.8292, 0.4931, 0.6006], ["C", 0.9939, 0.8297, 0.6015], ["C", 0.9993, 0.3301, 0.6002], ["Si", 0.1661, 0.667, 0.5581], ["Si", 0.3329, 0.9997, 0.5589], ["Si", 0.1668, 0.1663, 0.5587], ["Si", 0.3325, 0.4998, 0.5587], ["Si", 0.4998, 0.8327, 0.559], ["Si", 0.5005, 0.3332, 0.5591], ["Si", 0.6663, 0.6668, 0.5593], ["Si", 0.8322, 0.999, 0.5588], ["Si", 0.6657, 0.1658, 0.5589], ["Si", 0.8319, 0.4984, 0.5584], ["Si", 0.9986, 0.8325, 0.5588], ["Si", 0.0002, 0.3326, 0.5582], ["C", 0.1667, 0.5, 0.5445], ["C", 0.3333, 0.8333, 0.5445], ["C", 0.1667, 1.0, 0.5445], ["C", 0.3333, 0.3333, 0.5445], ["C", 0.5, 0.6667, 0.5445], ["C", 0.5, 0.1667, 0.5445], ["C", 0.6667, 0.5, 0.5445], ["C", 0.8333, 0.8333, 0.5445], ["C", 0.6667, 1.0, 0.5445], ["C", 0.8333, 0.3333, 0.5445], ["C", 0.0, 0.6667, 0.5445], ["C", 0.0, 0.1667, 0.5445], ["Si", 0.1667, 0.5, 0.502], ["Si", 0.3333, 0.8333, 0.502], ["Si", 0.1667, 1.0, 0.502], ["Si", 0.3333, 0.3333, 0.502], ["Si", 0.5, 0.6667, 0.502], ["Si", 0.5, 0.1667, 0.502], ["Si", 0.6667, 0.5, 0.502], ["Si", 0.8333, 0.8333, 0.502], ["Si", 0.6667, 1.0, 0.502], ["Si", 0.8333, 0.3333, 0.502], ["Si", 0.0, 0.6667, 0.502], ["Si", 0.0, 0.1667, 0.502], ["C", 0.1667, 0.6667, 0.4878], ["C", 0.3333, 0.0, 0.4878], ["C", 0.1667, 0.1667, 0.4878], ["C", 0.3333, 0.5, 0.4878], ["C", 0.5, 0.8333, 0.4878], ["C", 0.5, 0.3333, 0.4878], ["C", 0.6667, 0.6667, 0.4878], ["C", 0.8333, 0.0, 0.4878], ["C", 0.6667, 0.1667, 0.4878], ["C", 0.8333, 0.5, 0.4878], ["C", 0.0, 0.8333, 0.4878], ["C", 0.0, 0.3333, 0.4878], ["Si", 0.1667, 0.6667, 0.4455], ["Si", 0.3333, 0.0, 0.4455], ["Si", 0.1667, 0.1667, 0.4455], ["Si", 0.3333, 0.5, 0.4455], ["Si", 0.5, 0.8333, 0.4455], ["Si", 0.5, 0.3333, 0.4455], ["Si", 0.6667, 0.6667, 0.4455], ["Si", 0.8333, 0.0, 0.4455], ["Si", 0.6667, 0.1667, 0.4455], ["Si", 0.8333, 0.5, 0.4455], ["Si", 0.0, 0.8333, 0.4455], ["Si", 0.0, 0.3333, 0.4455], ["C", 1.0, 0.5, 0.4315], ["C", 0.1667, 0.8333, 0.4315], ["C", 0.0, 0.0, 0.4315], ["C", 0.1667, 0.3333, 0.4315], ["C", 0.3333, 0.6667, 0.4315], ["C", 0.3333, 0.1667, 0.4315], ["C", 0.5, 0.5, 0.4315], ["C", 0.6667, 0.8333, 0.4315], ["C", 0.5, 1.0, 0.4315], ["C", 0.6667, 0.3333, 0.4315], ["C", 0.8333, 0.6667, 0.4315], ["C", 0.8333, 0.1667, 0.4315], ["Si", 1.0, 0.5, 0.389], ["Si", 0.1667, 0.8333, 0.389], ["Si", 0.0, 0.0, 0.389], ["Si", 0.1667, 0.3333, 0.389], ["Si", 0.3333, 0.6667, 0.389], ["Si", 0.3333, 0.1667, 0.389], ["Si", 0.5, 0.5, 0.389], ["Si", 0.6667, 0.8333, 0.389], ["Si", 0.5, 1.0, 0.389], ["Si", 0.6667, 0.3333, 0.389], ["Si", 0.8333, 0.6667, 0.389], ["Si", 0.8333, 0.1667, 0.389], ["C", 0.1667, 0.6667, 0.3748], ["C", 0.3333, 0.0, 0.3748], ["C", 0.1667, 0.1667, 0.3748], ["C", 0.3333, 0.5, 0.3748], ["C", 0.5, 0.8333, 0.3748], ["C", 0.5, 0.3333, 0.3748], ["C", 0.6667, 0.6667, 0.3748], ["C", 0.8333, 0.0, 0.3748], ["C", 0.6667, 0.1667, 0.3748], ["C", 0.8333, 0.5, 0.3748], ["C", 0.0, 0.8333, 0.3748], ["C", 0.0, 0.3333, 0.3748], ["H", 0.1667, 0.6667, 0.3508], ["H", 0.3333, 0.0, 0.3508], ["H", 0.1667, 0.1667, 0.3508], ["H", 0.3333, 0.5, 0.3508], ["H", 0.5, 0.8333, 0.3508], ["H", 0.5, 0.3333, 0.3508], ["H", 0.6667, 0.6667, 0.3508], ["H", 0.8333, 0.0, 0.3508], ["H", 0.6667, 0.1667, 0.3508], ["H", 0.8333, 0.5, 0.3508], ["H", 0.0, 0.8333, 0.3508], ["H", 0.0, 0.3333, 0.3508], ["Si", 0.0022, 0.5031, 0.9993], ["Si", 0.1718, 0.8345, 0.9996], ["Si", 0.0017, 0.9981, 0.9994], ["Si", 0.1654, 0.3347, 0.9985], ["Si", 0.3347, 0.6686, 0.9987], ["Si", 0.3387, 0.1705, 0.9984], ["Si", 0.5027, 0.5038, 0.9998], ["Si", 0.6649, 0.8323, 0.0002], ["Si", 0.5039, 0.0045, 0.9997], ["Si", 0.6737, 0.3432, 0.0014], ["Si", 0.8377, 0.6721, 0.0017], ["Si", 0.8368, 0.1674, 0.9992], ["C", 0.1691, 0.6684, 0.0137], ["C", 0.3365, 0.0034, 0.0131], ["C", 0.1693, 0.168, 0.0121], ["C", 0.3343, 0.5011, 0.0129], ["C", 0.5006, 0.8364, 0.0138], ["C", 0.5022, 0.3363, 0.0139], ["C", 0.6682, 0.6678, 0.0145], ["C", 0.8355, 0.0003, 0.0135], ["C", 0.6707, 0.1713, 0.0132], ["C", 0.8382, 0.5059, 0.0149], ["C", 0.0058, 0.8361, 0.0143], ["C", 0.001, 0.3347, 0.0136], ["Si", 0.167, 0.6668, 0.0561], ["Si", 0.3337, 0.0005, 0.0561], ["Si", 0.1671, 0.1668, 0.0556], ["Si", 0.3332, 0.5001, 0.0558], ["Si", 0.4997, 0.8339, 0.0562], ["Si", 0.4998, 0.3337, 0.0563], ["Si", 0.6665, 0.6665, 0.0566], ["Si", 0.8339, 0.0002, 0.0561], ["Si", 0.6675, 0.1672, 0.0562], ["Si", 0.8344, 0.5011, 0.0568], ["Si", 0.0013, 0.8338, 0.0566], ["Si", 0.0002, 0.3335, 0.056], ["C", 0.1667, 0.5, 0.0705], ["C", 0.3333, 0.8333, 0.0705], ["C", 0.1667, 1.0, 0.0705], ["C", 0.3333, 0.3333, 0.0705], ["C", 0.5, 0.6667, 0.0705], ["C", 0.5, 0.1667, 0.0705], ["C", 0.6667, 0.5, 0.0705], ["C", 0.8333, 0.8333, 0.0705], ["C", 0.6667, 1.0, 0.0705], ["C", 0.8333, 0.3333, 0.0705], ["C", 0.0, 0.6667, 0.0705], ["C", 0.0, 0.1667, 0.0705], ["Si", 0.1667, 0.5, 0.113], ["Si", 0.3333, 0.8333, 0.113], ["Si", 0.1667, 1.0, 0.113], ["Si", 0.3333, 0.3333, 0.113], ["Si", 0.5, 0.6667, 0.113], ["Si", 0.5, 0.1667, 0.113], ["Si", 0.6667, 0.5, 0.113], ["Si", 0.8333, 0.8333, 0.113], ["Si", 0.6667, 1.0, 0.113], ["Si", 0.8333, 0.3333, 0.113], ["Si", 0.0, 0.6667, 0.113], ["Si", 0.0, 0.1667, 0.113], ["C", 0.1667, 0.6667, 0.1272], ["C", 0.3333, 0.0, 0.1272], ["C", 0.1667, 0.1667, 0.1272], ["C", 0.3333, 0.5, 0.1272], ["C", 0.5, 0.8333, 0.1272], ["C", 0.5, 0.3333, 0.1272], ["C", 0.6667, 0.6667, 0.1272], ["C", 0.8333, 0.0, 0.1272], ["C", 0.6667, 0.1667, 0.1272], ["C", 0.8333, 0.5, 0.1272], ["C", 0.0, 0.8333, 0.1272], ["C", 0.0, 0.3333, 0.1272], ["Si", 0.1667, 0.6667, 0.1695], ["Si", 0.3333, 0.0, 0.1695], ["Si", 0.1667, 0.1667, 0.1695], ["Si", 0.3333, 0.5, 0.1695], ["Si", 0.5, 0.8333, 0.1695], ["Si", 0.5, 0.3333, 0.1695], ["Si", 0.6667, 0.6667, 0.1695], ["Si", 0.8333, 0.0, 0.1695], ["Si", 0.6667, 0.1667, 0.1695], ["Si", 0.8333, 0.5, 0.1695], ["Si", 0.0, 0.8333, 0.1695], ["Si", 0.0, 0.3333, 0.1695], ["C", 1.0, 0.5, 0.1835], ["C", 0.1667, 0.8333, 0.1835], ["C", 0.0, 0.0, 0.1835], ["C", 0.1667, 0.3333, 0.1835], ["C", 0.3333, 0.6667, 0.1835], ["C", 0.3333, 0.1667, 0.1835], ["C", 0.5, 0.5, 0.1835], ["C", 0.6667, 0.8333, 0.1835], ["C", 0.5, 1.0, 0.1835], ["C", 0.6667, 0.3333, 0.1835], ["C", 0.8333, 0.6667, 0.1835], ["C", 0.8333, 0.1667, 0.1835], ["Si", 1.0, 0.5, 0.226], ["Si", 0.1667, 0.8333, 0.226], ["Si", 0.0, 0.0, 0.226], ["Si", 0.1667, 0.3333, 0.226], ["Si", 0.3333, 0.6667, 0.226], ["Si", 0.3333, 0.1667, 0.226], ["Si", 0.5, 0.5, 0.226], ["Si", 0.6667, 0.8333, 0.226], ["Si", 0.5, 1.0, 0.226], ["Si", 0.6667, 0.3333, 0.226], ["Si", 0.8333, 0.6667, 0.226], ["Si", 0.8333, 0.1667, 0.226], ["C", 0.1667, 0.6667, 0.2402], ["C", 0.3333, 0.0, 0.2402], ["C", 0.1667, 0.1667, 0.2402], ["C", 0.3333, 0.5, 0.2402], ["C", 0.5, 0.8333, 0.2402], ["C", 0.5, 0.3333, 0.2402], ["C", 0.6667, 0.6667, 0.2402], ["C", 0.8333, 0.0, 0.2402], ["C", 0.6667, 0.1667, 0.2402], ["C", 0.8333, 0.5, 0.2402], ["C", 0.0, 0.8333, 0.2402], ["C", 0.0, 0.3333, 0.2402], ["H", 0.1667, 0.6667, 0.2642], ["H", 0.3333, 0.0, 0.2642], ["H", 0.1667, 0.1667, 0.2642], ["H", 0.3333, 0.5, 0.2642], ["H", 0.5, 0.8333, 0.2642], ["H", 0.5, 0.3333, 0.2642], ["H", 0.6667, 0.6667, 0.2642], ["H", 0.8333, 0.0, 0.2642], ["H", 0.6667, 0.1667, 0.2642], ["H", 0.8333, 0.5, 0.2642], ["H", 0.0, 0.8333, 0.2642], ["H", 0.0, 0.3333, 0.2642], ["Dy", 0.0093, 0.2838, 0.8071], ["O", 0.827, 0.6353, 0.6518], ["O", 0.6144, 0.922, 0.9037], ["O", 0.1482, 0.8271, 0.652], ["O", 0.8118, 0.5153, 0.8343], ["Dy", 0.3834, 0.65, 0.7457], ["Hf", 0.6768, 0.1077, 0.8763], ["O", 0.9965, 0.5012, 0.9632], ["O", 0.8392, 0.1604, 0.962], ["O", 0.5829, 0.3846, 0.8028], ["O", 0.845, 0.6856, 0.9645], ["O", 0.8722, 0.7735, 0.8421], ["Hf", 0.5757, 0.7549, 0.8742], ["O", 0.3992, 0.7132, 0.797], ["O", 0.7725, 0.6187, 0.7662], ["O", 0.9344, 0.153, 0.7657], ["Hf", 0.6033, 0.498, 0.7337], ["O", 0.6267, 0.9263, 0.8465], ["O", 0.161, 0.3515, 0.8983], ["O", 0.3933, 0.4707, 0.7196], ["O", 0.6208, 0.8711, 0.7448], ["O", 0.0121, 0.8221, 0.7268], ["O", 0.6724, 0.3148, 0.6545], ["O", 0.3351, 0.6752, 0.9624], ["O", 0.3766, 0.6759, 0.8905], ["Hf", 0.9847, 0.1655, 0.6797], ["O", 0.764, 0.4206, 0.7244], ["O", 0.8802, 0.1404, 0.8948], ["O", 0.5406, 0.3691, 0.9148], ["O", 0.6268, 0.0957, 0.7058], ["O", 0.9928, 0.0041, 0.6521], ["Dy", 0.9665, 0.3498, 0.9298], ["Hf", 0.717, 0.6169, 0.8113], ["Hf", 0.8636, 0.4158, 0.6822], ["O", 0.8429, 0.9805, 0.7034], ["Dy", 0.3967, 0.1608, 0.8017], ["O", 0.1585, 0.1993, 0.7045], ["Hf", 0.055, 0.1408, 0.8797], ["O", 0.708, 0.6794, 0.7122], ["O", 0.1976, 0.4329, 0.8353], ["Dy", 0.6136, 0.9179, 0.7968], ["O", 0.488, 0.9901, 0.6532], ["Dy", 0.1825, 0.2377, 0.753], ["O", 0.8898, 0.3925, 0.7836], ["O", 0.358, 0.1835, 0.9607], ["Dy", 0.8037, 0.9716, 0.9338], ["O", 0.5451, 0.6104, 0.8367], ["O", 0.6561, 0.8227, 0.9643], ["Dy", 0.7807, 0.2131, 0.7457], ["Dy", 0.9099, 0.8091, 0.6817], ["Dy", 0.3754, 0.8313, 0.93], ["O", 0.6371, 0.1366, 0.7864], ["Hf", 0.7265, 0.3164, 0.8156], ["O", 0.6821, 0.3643, 0.9644], ["Hf", 0.2273, 0.7428, 0.6815], ["O", 0.2618, 0.1713, 0.8904], ["O", 0.0373, 0.7539, 0.7939], ["O", 0.4682, 0.0494, 0.9022], ["O", 0.658, 0.6912, 0.9061], ["Dy", 0.3241, 0.338, 0.9319], ["O", 0.201, 0.7127, 0.754], ["Hf", 0.4768, 0.1297, 0.6837], ["O", 0.0194, 0.5052, 0.891], ["Hf", 0.2148, 0.9372, 0.7471], ["O", 0.347, 0.1748, 0.6537], ["Hf", 0.3171, 0.0383, 0.8738], ["O", 0.0736, 0.0002, 0.7711], ["O", 0.5092, 0.5049, 0.9623], ["O", 0.0008, 0.492, 0.6491], ["O", 0.3397, 0.9433, 0.786], ["O", 0.6632, 0.8407, 0.6546], ["Hf", 0.3471, 0.3503, 0.6813], ["O", 0.5059, 0.0186, 0.9621], ["O", 0.2743, 0.2741, 0.8014], ["O", 0.3057, 0.9537, 0.7049], ["O", 0.8414, 0.1738, 0.6512], ["O", 0.7316, 0.2558, 0.9106], ["O", 0.7839, 0.8457, 0.7966], ["O", 0.1803, 0.8575, 0.8991], ["Hf", 0.1917, 0.531, 0.872], ["O", 0.8242, 0.2372, 0.8414], ["Hf", 0.3691, 0.4878, 0.8057], ["O", 0.1646, 0.3185, 0.6525], ["Hf", 0.0265, 0.8342, 0.9338], ["O", 0.3024, 0.6637, 0.6509], ["O", 0.9957, 0.9778, 0.9622], ["Hf", 0.687, 0.5606, 0.9331], ["O", 0.0355, 0.6043, 0.701], ["O", 0.982, 0.9609, 0.9045], ["O", 0.1588, 0.331, 0.9615], ["O", 0.1783, 0.8385, 0.9619], ["Dy", 0.9756, 0.6647, 0.867], ["Hf", 0.5571, 0.2066, 0.9357], ["O", 0.2041, 0.9903, 0.835], ["Hf", 0.2219, 0.7474, 0.8006], ["O", 0.8856, 0.6529, 0.9115], ["Dy", 0.8368, 0.8653, 0.7485], ["O", 0.4103, 0.7643, 0.7031], ["O", 0.4975, 0.3129, 0.7027], ["O", 0.4793, 0.4916, 0.652], ["O", 0.5226, 0.148, 0.8469], ["O", 0.0086, 0.1018, 0.8361], ["O", 0.9336, 0.2988, 0.7047], ["Dy", 0.9561, 0.5969, 0.7501], ["O", 0.1758, 0.6817, 0.8443], ["Hf", 0.0065, 0.9305, 0.8142], ["Hf", 0.6185, 0.9061, 0.6948], ["O", 0.5146, 0.5577, 0.7713], ["O", 0.209, 0.4471, 0.7734], ["O", 0.3384, 0.1502, 0.7527]]}, "definitions": "The barrier for holes is the channel's valence edge less the insulator's, and that for electrons is the insulator's conduction edge less the channel's. By our own rule, the glass's valence edge passes over one filled level for every 20 anions, which in oxides usually puts it 0.2 to 0.7 eV under the highest, and with nitrogen can put it further. Its conduction edge passes over up to as many empty levels that are spread over fewer than ten atoms.", "run_times": ["r²SCAN and HSE06 on the channel's crystal in our DFT code (8 atoms): 8 s on 16 vCPUs (Intel Xeon).", "melt, quench and vibrations of the glass with PET-MAD, 6 runs (98 atoms): 1,122 to 1,716 s each on 4 vCPUs (AMD EPYC, Intel Xeon).", "r²SCAN relaxation of the glass in our DFT code, 6 runs (98 atoms): 154 to 980 s each on 16 vCPUs (Intel Xeon).", "levels of the glass in our DFT code, once with HSE06 and twice with dielectric-dependent PBE0, 6 runs (98 atoms): 552 to 816 s each on 16 vCPUs (AMD EPYC, Intel Xeon).", "melt and quench of the insulator on the channel with PET-MAD, 10 runs (278 atoms): 768 to 1,799 s each on 16 vCPUs (AMD EPYC, Intel Xeon).", "r²SCAN relaxation of the stack in our DFT code, 10 runs (374 atoms): 291 to 615 s each on 16 vCPUs (AMD EPYC, Intel Xeon)."]}